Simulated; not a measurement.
{"formula": "TlBaSeBr", "space_group": "R-3m", "property": "relaxed structure and formation energy", "method": {"name": "r²SCAN+rVV10", "program": "our DFT code", "known_error": "On layered crystals in our tests, it missed measured formation enthalpies by 0.08 eV per atom and volumes by 1.9% on average. Its competing phases and elements may have used any of our builds. Put on one zero, their energies agreed within 0.13 meV per atom in nine of ten, but about one magnetic run in fifty ended in another state."}, "notes": ["A learned potential took the relaxation's first steps, and DFT finished it. No distortion of lower symmetry was looked for, except any that an order of spins or orbitals brings, so the crystal may be unstable against one.", "The values with spin–orbit coupling rest on a further run, with no atom moved. All the others leave it out. In our tests on six compounds, our DFT code and VASP differed by 0.01 eV per atom on average in the coupling's effect on the formation energy.", "The hull is built from a list of measured and predicted phases of these elements, in the same method. Most of those were relaxed by a learned potential and then loosely by DFT, which in a few left the potential's cell as it was.", "Without spin–orbit coupling, which lowers free atoms of Tl, Pb, Bi and Po, the cohesive energy is too high.", "Our list of phases has no other structure of this formula, so none was compared.", "Without spin–orbit coupling, the gap in r²SCAN+rVV10 of a halide of Tl or Pb is typically about 10% too narrow.", "With spin–orbit coupling a gap in r²SCAN+rVV10 is usually too narrow, so it needn't be nearer the real one than the gap without."], "structure": {"cell": {"a": 4.696, "c": 46.14}, "sites": [["Tl", "6c", 0, 0, 0.1943], ["Ba", "6c", 0, 0, 0.3977], ["Se", "6c", 0, 0, 0.1048], ["Br", "6c", 0, 0, 0.3044]], "relaxed_in": "r²SCAN+rVV10", "before_relaxation": {"source": "a calculated one from the Alexandria database", "space_group": "R-3m", "cell": {"a": 4.742, "c": 49.807}, "sites": [["Tl", "6c", 0, 0, 0.1959], ["Ba", "6c", 0, 0, 0.4007], ["Se", "6c", 0, 0, 0.1055], ["Br", "6c", 0, 0, 0.2998]]}}, "values": {"formation_energy_eV_per_atom": -1.634, "energy_above_hull_meV_per_atom": 86, "cohesive_energy_eV_per_atom": 3.82, "band_gap_eV": 2.16, "gap_is_direct": false, "least_direct_gap_eV": 2.31, "density_g_per_cm3": 5.66, "volume_Å3_per_atom": 36.72, "magnetic_order": "none", "formation_energy_with_spin_orbit_eV_per_atom": -1.604, "band_gap_with_spin_orbit_eV": 2.04, "least_direct_gap_with_spin_orbit_eV": 2.07, "dimensions_of_bonding": 2, "is_polar": false, "nearest_neighbours_Å": {"Tl–Se": 3.14, "Ba–Br": 3.17}, "neighbours": {"Tl": "3 Se at 3.14 Å and 3 Tl at 3.72 Å", "Ba": "3 Br at 3.17 Å and 3 Se at 3.29 Å [BaBr₃Se₃ octahedron, angles 87 to 96°]", "Se": "3 Tl at 3.14 Å and 3 Ba at 3.29 Å", "Br": "3 Ba at 3.17 Å"}, "lowest_mixture_of_other_formulas": [{"formula": "Tl4BaSe3", "space_group": "P4/ncc", "share_of_atoms": 0.5, "formation_energy_eV_per_atom": -0.923, "structure_is_by_analogy": true}, {"formula": "BaBr2", "space_group": "Pnma", "share_of_atoms": 0.375, "formation_energy_eV_per_atom": -2.556, "structure_is_from": "the Materials Project"}, {"formula": "BaSe", "space_group": "Fm-3m", "share_of_atoms": 0.125, "formation_energy_eV_per_atom": -2.395, "structure_is_from": "the Materials Project"}], "energy_above_that_mixture_meV_per_atom": 86}, "notes_on_the_results": {"notes": ["Through its 3 Se, Tl shares edges with 3 Ba, and corners with 6 Tl (Tl–Se–Tl 97°) and 3 Ba. Through its 3 Se and 3 Br, Ba shares edges with 3 Tl and 6 Ba, and corners with 3 Tl.", "The strongest bonds, judged by their lengths, form layers, and the shortest contact between those is Tl–Tl at 3.72 Å.", "The formation energy is relative to hcp Tl, bcc Ba, trigonal Se and solid Br₂.", "No moments survive from a start with parallel spins.", "The band gap is indirect, from a point near k = (0.11, 0.06, 1.5) to the zone-boundary point k = (0, 0.5, 1). The least direct gap lies at Γ. Here k is in the reciprocal axes of the conventional cell."]}, "run_times": {"relaxation_and_ground_state": ["The learned potential PET-MAD, first guess at the structure, which DFT may not use (8 atoms): 16 s on 4 vCPUs (AMD EPYC).", "Our DFT code, r²SCAN+rVV10 single point, 2 runs (8 atoms): 9 s (25 k-points) and 13 s (49 k-points, spin-polarised) on 4 vCPUs (Intel Xeon).", "Our DFT code, r²SCAN+rVV10 relaxation (8 atoms, 49 k-points, 7 steps): 21 s on 4 vCPUs (Intel Xeon).", "Our DFT code, r²SCAN+rVV10 relaxation (8 atoms, 128 k-points, 2 steps): 10 s on 16 vCPUs (Intel Xeon).", "Our DFT code, r²SCAN+rVV10 single point with band energies, 4 runs (8 atoms, 49 k-points): from 14 s (bands at 19 k-points) to 17 s (bands at 36 k-points) on 4 vCPUs (Intel Xeon), summing to 63 s.", "Our DFT code, r²SCAN+rVV10+SOC single point with band energies, 2 runs (8 atoms, 25 k-points): 8 s (bands at 6 k-points) and 12 s (with a search for the band edges over many further k-points) on 16 vCPUs (Intel Xeon).", "Together these used 16 vCPU-minutes."]}}